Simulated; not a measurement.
{"formula": "LaAg2Zn", "space_group": "Cmcm", "property": "optical response and colour of a metal", "method": {"name": "r²SCAN", "program": "dft", "known_error": "In our tests on 21 metals, its reflectance near 633 nm missed the measured one by 4 percentage points in the median, but by 19 to 28 in copper, TiN and AuAl₂, and in an earlier test by 38 in VN."}, "notes": ["The spectrum is that of independent particles, without local fields or spin–orbit coupling. The free electrons' damping isn't calculated, but taken as 0.1 eV. The transitions between bands are smeared by 0.1 eV, and their lifetimes, which would smooth peaks and dips, are left out.", "A reflectance is a flat surface's at normal incidence, and the colour is that of its mirror reflection in daylight. They and ε are means over polarisations. The film is free-standing and has that mean ε, and the sunlight is AM1.5G. The sphere is far smaller than the wavelength, and a value for a range is a mean over photon energy.", "r²SCAN puts the filled d bands of Ag too high, so any transitions from them begin too low, in a true metal by some tenths of an eV. r²SCAN misplaces the f levels of La, so the transitions from or to them are unreliable.", "The lowest plasmon is taken as the first energy at which ε₁ rises through zero with an ε₂ under 2, or under 5 if that zero is sharp. The strongest peak of energy loss can lie far higher. Over 8 eV ε₁ often grazes zero, so the plasmon can be many eV wide, and another zero could have counted. Its energy hasn't been tested against measurement."], "values": {"unscreened_plasma_energy_of_free_electrons_eV": 4.41, "least_unscreened_plasma_energy_over_polarisations_eV": 4.35, "polarisation_of_plasmon_and_onset": "none, as they are those of the mean ε", "lowest_plasmon_eV": 10.17, "interband_onset_eV": null, "reflectance_percent": {"450 nm": 56, "550 nm": 65, "633 nm": 68, "650 nm": 69}, "permittivity_at_633_nm": {"ε1": -10, "ε2": 11}, "interband_ε2": {"0.5 eV": 81, "0.75 eV": 53, "1 eV": 39, "1.25 eV": 27, "1.5 eV": 19, "2 eV": 11, "3 eV": 5.2, "5 eV": 6.5}, "plasmonic_quality_−ε1/ε2_at_633_nm": 0.93, "colour_CIELAB": {"L*": 84, "a*": -2, "b*": 7, "C*": 8}, "sunlight_absorbed_by_an_opaque_piece_percent": 31, "daylight_through_a_10_nm_film_percent": 37, "width_of_hyperbolic_range_eV": 0.0, "absorption_of_a_small_sphere_in_water_um2_per_um3": {"400 to 700 nm": 33, "700 to 1350 nm": 4.2}, "mean_interband_ε2_from_800_to_2500_nm": 41}, "structure": {"cell": {"a": 4.008, "b": 19.862, "c": 4.512}, "sites": [["La", "4c", 0, 0.1063, 0.25], ["Ag", "4c", 0, 0.4612, 0.25], ["Ag", "4c", 0, 0.7443, 0.25], ["Zn", "4c", 0, 0.329, 0.25]], "relaxed_in": "r²SCAN", "starting_structure": "a calculated one from the Alexandria database"}, "ground_state": {"method": "r²SCAN", "program": "dft", "energy_above_hull_meV_per_atom": 40, "magnetic_order": "none"}, "notes_on_the_results": {"notes": ["The mean ε₁ first rises through zero at 3.73 eV, but with an ε₂ of 5.4 that is too damped to count as a plasmon. The lowest zero that is sharp, or has little loss, is the plasmon at 10.17 eV.", "Up to 8 eV, the mean ε₂ of the transitions between bands has a local peak of 6.5 at 5.0 eV. It is already over 1 at 0.3 eV, the lowest energy that is looked at, so no onset is given. A clear window, in which it stays under 1 just above the plasmon, is looked for only where the plasmon lies under 5 eV.", "At 633 nm, depending on the polarisation, it reflects 66% along a, 69% along b and 68% along c, a contrast of 3 points.", "Between 0.5 and 5 eV, a small sphere of it in water absorbs with its most prominent peak at 3.04 eV, where its cross-section for each volume is 62 μm² per μm³ and ε is −2.0 + 3.5i for the polarisation that absorbs most. The sphere's plasmon needs ε₁ near −3.5 and a small ε₂.", "From 3.33 eV to 5.15 eV, ε₁ is negative for one polarisation and positive for another. But to count as hyperbolic it has to be larger in size than ε₂ in both, and no such range is 0.05 eV wide. Within that stretch it comes nearest at 3.52 eV, where ε is −2.3 + 6.2i along a, 1.5 + 4.1i along b and −0.40 + 4.9i along c."]}, "run_times": {"this_property": ["r²SCAN single point with independent-particle optics (8 atoms, 384 k-points, 192-point k-mesh for the optics, 139 bands, k·p interpolation between the k-points): 97 s on 4 vCPUs (AMD EPYC)."]}}